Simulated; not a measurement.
{"title": "Next cycle's ligand exchange, on α-cristobalite SiO₂(101) with 4.9 single silanols per nm²: first InMe₃ binds at O–H and loses Me as CH₄; then H₂O replaces the grafted group's Me with OH, releasing CH₄ (twice); and in this step SiCl₄ binds at the grafted group's O–H and loses Cl as HCl", "sort": "next cycle's ligand exchange", "process": "Steps of this sort occur in a precursor's half-cycle of atomic layer deposition. These molecules and this surface are one of many combinations that were calculated for comparison, and need not be a working process.", "equation": "In–O–H* + SiCl₄ → In–O–SiCl₃* + HCl", "notation": "A star marks what is bound to the surface. The atoms before a grafted atom count the surface's hydrogens that its ligands have taken, and it may be bonded to more. Me is methyl.", "surface": "α-cristobalite SiO₂(101) with 4.9 single silanols per nm², carrying the product of O–H* + InMe₃ → O–InMe₂* + CH₄, and then of O–InMe₂* + H₂O → O–InMe(OH)* + CH₄, and then of O–InMe(OH)* + H₂O → O–In(OH)₂* + CH₄. Its In atom is bonded to one O and one OH of the face's own", "molecules": ["InMe₃, trimethylindium (TMIn)", "H₂O, water", "SiCl₄, silicon tetrachloride", "HCl, hydrogen chloride"], "series": [{"series": "on α-cristobalite SiO₂(101) with 4.9 single silanols per nm²: first InMe₃ binds at O–H and loses Me as CH₄; then H₂O replaces the grafted group's Me with OH, releasing CH₄ (twice); and in this step MCl₄ binds at the grafted group's O–H and loses Cl as HCl", "what_changes": "the central atom M", "here": "Si"}, {"series": "on α-cristobalite SiO₂(101) with 4.9 single silanols per nm², at a grafted M–OH: SiCl₄ binds at O–H and loses Cl as HCl", "what_changes": "the hydroxide or amide that is grafted beneath", "here": "In(OH)₂"}], "method": {"slab": "The slab was cut from the bulk crystal, with two sheets of tetrahedra. Its lowest layers are held at the bulk's places, and their cut bonds are capped with H. Its top was annealed with the learned potential PET-MAD-S 1.6, and r²SCAN+rVV10 then chose among several forms. The cell has r²SCAN+rVV10's own lattice constants. For this record DFT relaxed all but the 40 held atoms of the slab's 116 (InSi₃₂H₁₇O₆₆), in a periodic cell of 12.86 by 12.86 Å at 99° (1.63 nm²) that is 27.5 Å high. Any DFT that went into making the slab beforehand, as for its lattice constants, was done in our DFT code, another plane-wave PAW code.", "dft": "Plane-wave PAW DFT in VASP 6.6.1, with a cutoff of 500 eV, the Γ point alone, Gaussian smearing of 0.01 eV and a dipole correction. Each gas is one molecule in a box, at the same cutoff. The PAW datasets are VASP's Cl_h, H_GW, In_d, O_GW_new and Si, whose projectors are applied in real space on slabs. Structures were converged on r²SCAN+rVV10's own forces, to 0.03 eV/Å unless a doubt says otherwise, by our optimiser, in which a learned potential only chooses the next point. Each energy is then a single point from a fresh start, with its total moment held at a whole number. Where a closed shell on a slab had orbitals that polarise easily, or a narrow gap, a start with opposed moments was tried too, and a triplet if that won, if the gap was narrow or, in r²SCAN+rVV10, if one atom had filled and empty levels close together. A molecule with a small gap was tried at other total moments. Other methods began from r²SCAN+rVV10's moments, and on a slab kept an open shell's total. The lowest state is given, and that search can miss a lower one. The values in HSE06-D3(BJ), rev-vdW-DF2 and RPBE are such single points on r²SCAN+rVV10's structures, and not those methods' own minima or saddles. RPBE has no dispersion term, so can put a state that dispersion binds, as it does a large adsorbed molecule, far too high. Short launches in RPBE start each run, seed its spins, and print the charges of r²SCAN+rVV10's orbitals, which they then hold still. Their energies and forces, of which VASP can warn, aren't used.", "search": "Paths were searched with the potential PET-MAD (PET-MAD-S 1.6, learned from r²SCAN without spin), with D3(BJ) added. From 10 choices of reacting atoms it relaxed 224 poses with the bonds half made, tried to climb from 32 of them to saddles, and drove the bonds from 52 other starts, and found 2 paths, repeats included. The choices were of these sorts: at an OH bonded to one In, with that group's own hydrogen; at an OH bonded to one In, whose proton is passed on by an OH bonded to one Si; at an OH bonded to one In, whose proton is passed on by an OH bonded to one In and one Si. A second learned potential made 176 further searches for saddles and relaxed 200 poses of the adsorbed gas. The path that is given began as the second potential's proposal. 2 of the lowest paths were then tried in DFT. The record gives one that runs downhill from the gas if there is one, and otherwise the lowest, preferring those without side reactions. Each saddle has a negative curvature in DFT, and was followed down on both sides. A lower path, or another reaction altogether, may exist. Any barrier between the gas and the path's start wasn't searched for in DFT.", "clusters": "A value “on a cluster” is the slab's in HSE06-D3(BJ), plus the named method's less HSE06-D3(BJ)'s on H7Cl4InO4Si2, which is cut from each structure around the reacting atoms, with H on its 4 cut bonds. A gas is its own cluster. Those runs are PySCF's, all-electron and scalar-relativistic (X2C), with density fitting and no counterpoise correction. The functionals are in x2c-TZVPPall with added diffuse functions, and the VV10 and rVV10 terms are evaluated on densities that were converged without them. Whatever the cluster leaves out, such as most of a molecule's binding by dispersion, stays the hybrid's. As a test of the cut, the change from r²SCAN+rVV10 to HSE06-D3(BJ) in the reaction energy differs by 0.05 eV between cluster and slab, or 10% of that value. In six other cases, ωB97M-V's values on a cluster lay a mean 0.07 eV (6%) from its values on the whole slab in our DFT code, mostly binding more, and 0.19 eV (25%) for one adsorption.", "zero_point_terms": "They are harmonic, from the vibrations of 11 atoms at and around the reacting bonds, with all the others held. Each is for r²SCAN+rVV10's own states, and needn't suit a method whose value is between others. DFT's are from central differences of 0.03 Å, which soften the turning of an X–H, so that a free H₂'s or HF's reads up to about 200i cm⁻¹. "}, "known_errors": ["This sort of step missed our check against measurements. Against 4 measured apparent activation energies, of silanes with silica's OH and of water with Al–CH₃, with zero-point terms added, r²SCAN+rVV10 was off by 0.27 eV on average (31% of their mean size), and too low in 2. On the same structures the error was 0.26 eV (30%) in HSE06-D3(BJ), 0.28 eV (33%) in rev-vdW-DF2, 0.48 eV (56%) in RPBE. Of 5 differences over 0.3 eV between those cases, r²SCAN+rVV10 had the right sign in 3, and was off by 0.45 eV (55%) on average. One reference was measured in supercritical CO₂, and one is our slope through two measured rates. No barrier of a metal precursor, or on a nitride, was checked. As a rough test of energies, one molecule's ligand exchanges in r²SCAN+rVV10 released this share of a whole cycle's measured heat, which includes the film's condensation: 72% for Al₂O₃. These checks, and any counts of repeated searches, are from calculations in our DFT code, another code. On our DFT code's structures for 81 cases, VASP's barriers and energies differed from that code's by a mean 0.016 eV in r²SCAN+rVV10 (1.4% of their mean size), by 0.009 eV or less in HSE06-D3(BJ) and RPBE (under 1%), and by 0.031 eV in rev-vdW-DF2 (3%). In the 38 quickest of 64 cases that were repeated whole, r²SCAN+rVV10's values differed by a median 0.013 eV (1%). But three of those searches ended with another path or site, and had values up to fourfold, or 1.5 eV, apart.", "In 97 random steps of this kind, searched with one potential, a second search with twice the tries found a path more than 0.1 eV lower, or one with no barrier, in 16, where barriers averaged 0.9 eV. Three slower ones hadn't ended, and neither search can find a mechanism that wasn't among its routes.", "In our DFT code, a finer k-mesh moved barriers and reaction energies by under 0.01 eV on average (under 1%), and by 0.17 eV at most.", "Energies are electronic ones, extrapolated to no smearing, with no zero-point, thermal or entropy terms and no spin–orbit coupling. They hold for this slab and coverage, and the slab's size wasn't varied for this case."], "doubts": ["Some of these results are doubtful; see the notes after them."], "reacting_bonds": {"site_and_mechanism": "at an OH bonded to one In, whose proton is passed on by an OH bonded to one In and one Si", "bonds_to_form": ["H115–Cl118", "Si117–O111", "H113–O104"], "bonds_to_break": ["O104–H115", "Si117–Cl118", "O111–H113"]}, "outcome": "Three saddles were found on the path.", "values": [{"quantity": "barrier", "definition": "The energy of saddle 3 less that of intermediate 2. It's the path's largest rise from a minimum to a later saddle.", "eV": null}, {"quantity": "saddle's energy from the gas", "definition": "The energy of saddle 1 less that of the reactants apart. It's negative where the saddle lies below the gas's level. In ωB97M-V on a cluster, another of the path's saddles or minima gives a larger value, which is the one given.", "eV": null}, {"quantity": "reverse barrier", "definition": "The energy of saddle 1 less that of intermediate 2. It's the largest such rise on the way back from the path's end.", "eV": null}, {"quantity": "adsorption energy", "definition": "The energy of the path's start less that of the reactants apart. It's negative where the gas binds, before it reacts. Only places near the reacting sites were searched.", "eV": {"r²SCAN+rVV10": -0.51, "HSE06-D3(BJ)": -0.58, "rev-vdW-DF2": -0.45, "RPBE": 0.32, "ωB97M-V on a cluster": -0.56}, "agreement": "The slab's 3 methods with dispersion agree on the sign, and span 0.13 eV, or 25% of r²SCAN+rVV10's value. RPBE, without dispersion, has the opposite sign to r²SCAN+rVV10.", "zero_point_term_to_add_eV": {"r²SCAN+rVV10": 0.02}}, {"quantity": "reaction energy", "definition": "The energy of the products apart less that of the reactants apart. It's negative where the step releases energy. The surface after was relaxed from this path's end, and may not be in its lowest form.", "eV": {"r²SCAN+rVV10": -0.53, "HSE06-D3(BJ)": -0.53, "rev-vdW-DF2": -0.42, "RPBE": -0.24, "ωB97M-V on a cluster": -0.59}, "agreement": "The slab's 3 methods with dispersion agree on the sign, and span 0.11 eV, or 21% of r²SCAN+rVV10's value. RPBE, without dispersion, has the same sign as r²SCAN+rVV10.", "zero_point_term_to_add_eV": {"r²SCAN+rVV10": -0.1}}, {"quantity": "reaction energy to the lowest product found", "definition": "The same equation's energy, to the lowest product of a separate search over sites and conformers, which a learned potential proposed and DFT relaxed. No path to that product was calculated. This case's series take this value. Its route or site, before it relaxed: at an OH on In, with the proton of a neighbour, an OH bonded to one Si, with the protons on and beside the graft free to move. In it O97 is bonded to Si73 and In110; O104 is bonded to H115, Si81 and In110; O105 is bonded to H112 and Si82; O111 is bonded to Si117 and In110; H112 is bonded to O105; H113 is bonded to O114; O114 is bonded to H113, H116 and In110; H115 is bonded to O104; H116 is bonded to O114; Si117 is bonded to O111, Cl121, Cl120 and Cl118.", "eV": {"r²SCAN+rVV10": -0.84, "HSE06-D3(BJ)": -0.8, "rev-vdW-DF2": -0.65, "RPBE": -0.31}, "agreement": "The slab's 3 methods with dispersion agree on the sign, and span 0.19 eV, or 23% of r²SCAN+rVV10's value. RPBE, without dispersion, has the same sign as r²SCAN+rVV10."}, {"quantity": "reaction energy before anything leaves", "definition": "The energy of the path's end less that of the reactants apart.", "eV": {"r²SCAN+rVV10": -1.03, "HSE06-D3(BJ)": -1.01, "rev-vdW-DF2": -0.88, "RPBE": -0.25, "ωB97M-V on a cluster": -1.03}, "agreement": "The slab's 3 methods with dispersion agree on the sign, and span 0.15 eV, or 15% of r²SCAN+rVV10's value. RPBE, without dispersion, has the same sign as r²SCAN+rVV10.", "zero_point_term_to_add_eV": {"r²SCAN+rVV10": -0.04}}, {"quantity": "desorption energy of what leaves", "definition": "The energy of the products apart less that of the path's end. It includes the surface's relaxation afterwards, and no barrier to it was searched for.", "eV": {"r²SCAN+rVV10": 0.5, "HSE06-D3(BJ)": 0.47, "rev-vdW-DF2": 0.46, "RPBE": 0.01, "ωB97M-V on a cluster": 0.44}, "agreement": "The slab's 3 methods with dispersion agree on the sign, and span 0.04 eV, or 8% of r²SCAN+rVV10's value.", "zero_point_term_to_add_eV": {"r²SCAN+rVV10": -0.05}}], "notes": ["Where two minima follow each other on the path, the saddle between them wasn't located. They can differ in conformation or in bonding.", "In the search for the lowest product the protons around the graft could move. So its bridging O usually keeps an H, with a neighbouring group having lost one instead, and the graft can gain a further bond to the surface. The equation shows neither.", "No rate is given, since the barrier or the vibrations that were calculated don't support one.", "HSE06-D3(BJ)'s exact exchange is on VASP's coarser grid (PRECFOCK = Fast). "], "states": {"about": "All of these are r²SCAN+rVV10's, unless a key names another method. An atom's number is its place in the cell, and a bonded neighbour is any atom within about 1.3 times the sum of the covalent radii, which at a saddle can be a mere contact. Energies count from the surface before the step, with any arriving gas far away. An imaginary wavenumber is from DFT's curvature along a direction that the optimiser's model gave, so its size is roughly a lower limit. Stiff vibrations are the harmonic ones above 1300 cm⁻¹, of the atoms around the reacting bonds alone. A slab's gap and edges are those of the whole thin slab at its k-points, surface states and underside included, so they aren't the material's own. Where a molecule has no bound empty level, its LUMO is a state of its box. The dipole is the whole cell's, and is positive where its positive end is on top. Bader's charges are from VASP's smooth valence density, in basins that critic2 found, and in tests lay up to 0.23 e from those of our DFT code (about 6% of Si's, and 10% of H's). ", "in_order": [{"state": "the surface before the step", "is": "a minimum", "lengths_Å": {"H113–O104": 3.36, "O104–H115": 0.98, "O111–H113": 0.96}, "stiff_vibrations_per_cm": [3559, 3818], "bonded_neighbours_Å": {"O104": "H115 0.98, Si81 1.68, In110 2.24", "O111": "H113 0.96, In110 2.00", "H113": "O111 0.96", "H115": "O104 0.98"}, "bader_charges_e": {"O104": -1.46, "O111": -1.26, "H113": 0.64, "H115": 0.7}, "gap_eV": {"r²SCAN+rVV10": 5.02, "HSE06-D3(BJ)": 6.17}, "band_edges_from_the_vacuum_eV": {"r²SCAN+rVV10": {"highest_filled": -7.62, "lowest_empty": -2.6}, "HSE06-D3(BJ)": {"highest_filled": -8.52, "lowest_empty": -2.35}}, "dipole_e_Å": 0.24}, {"state": "the arriving gas", "is": "a molecule of SiCl₄", "lengths_Å": {"Si117–Cl118": 2.02}, "bonded_neighbours_Å": {"Si117": "Cl119 2.02, Cl121 2.02, Cl120 2.02, Cl118 2.02", "Cl118": "Si117 2.02"}, "bader_charges_e": {"Si117": 2.91, "Cl118": -0.73}, "homo_lumo_gap_eV": {"r²SCAN+rVV10": 7.12, "HSE06-D3(BJ)": 7.92}}, {"state": "the path's start", "is": "a minimum", "energy_eV": -0.51, "lengths_Å": {"H115–Cl118": 4.69, "Si117–O111": 4.23, "H113–O104": 3.43, "O104–H115": 0.97, "Si117–Cl118": 2.01, "O111–H113": 0.96}, "stiff_vibrations_per_cm": [3699, 3794], "bonded_neighbours_Å": {"O104": "H115 0.97, Si81 1.68, In110 2.25", "O111": "H113 0.96, In110 2.00", "H113": "O111 0.96", "H115": "O104 0.97", "Si117": "Cl118 2.01, Cl121 2.02, Cl120 2.02, Cl119 2.04", "Cl118": "Si117 2.01"}, "bader_charges_e": {"O104": -1.44, "O111": -1.24, "H113": 0.63, "H115": 0.68, "Si117": 2.89, "Cl118": -0.71, "sum over the atoms from the gas": 0.02}, "gap_eV": {"r²SCAN+rVV10": 5.0, "HSE06-D3(BJ)": 6.17}, "dipole_e_Å": 0.28}, {"state": "saddle 1", "is": "a saddle", "lengths_Å": {"H115–Cl118": 3.47, "Si117–O111": 2.4, "H113–O104": 4.25, "O104–H115": 0.98, "Si117–Cl118": 2.08, "O111–H113": 0.97}, "angles_deg": {"O104–H115–Cl118": 70, "Si117–Cl118–H115": 108, "Cl118–Si117–O111": 79, "H113–O111–Si117": 106, "H115–O104–H113": 130, "O111–H113–O104": 24}, "stiff_vibrations_per_cm": [3605, 3743], "bonded_neighbours_Å": {"O104": "H115 0.98, Si81 1.68, In110 2.22", "O111": "H113 0.97, In110 2.06", "H113": "O111 0.97", "H115": "O104 0.98", "Si117": "Cl121 2.03, Cl119 2.04, Cl120 2.06, Cl118 2.08", "Cl118": "Si117 2.08, In110 2.96"}, "bader_charges_e": {"O104": -1.46, "O111": -1.28, "H113": 0.65, "H115": 0.7, "Si117": 2.87, "Cl118": -0.72}, "gap_eV": {"r²SCAN+rVV10": 4.98, "HSE06-D3(BJ)": 6.05}, "dipole_e_Å": 0.03, "other_bonds_since_the_reactants": "In110–Cl118 formed"}, {"state": "intermediate 1", "is": "a minimum", "energy_eV": -0.32, "lengths_Å": {"H115–Cl118": 3.57, "Si117–O111": 1.85, "H113–O104": 4.4, "O104–H115": 0.98, "Si117–Cl118": 2.21, "O111–H113": 0.97}, "other_bonds_since_the_reactants": "In110–Cl118 formed"}, {"state": "saddle 2", "is": "a saddle", "energy_eV": -0.32, "lengths_Å": {"H115–Cl118": 3.53, "Si117–O111": 1.82, "H113–O104": 4.42, "O104–H115": 0.98, "Si117–Cl118": 2.24, "O111–H113": 0.97}, "angles_deg": {"O104–H115–Cl118": 66, "Si117–Cl118–H115": 110, "Cl118–Si117–O111": 82, "H113–O111–Si117": 113, "H115–O104–H113": 134, "O111–H113–O104": 22}, "stiff_vibrations_per_cm": [3503, 3723], "bonded_neighbours_Å": {"O104": "H115 0.98, Si81 1.69, In110 2.23", "O111": "H113 0.97, Si117 1.82, In110 2.17", "H113": "O111 0.97", "H115": "O104 0.98", "Si117": "O111 1.82, Cl121 2.07, Cl119 2.09, Cl120 2.10, Cl118 2.24", "Cl118": "Si117 2.24, In110 2.59"}, "bader_charges_e": {"O104": -1.45, "O111": -1.43, "H113": 0.7, "H115": 0.69, "Si117": 2.91, "Cl118": -0.66}, "gap_eV": {"r²SCAN+rVV10": 4.53, "HSE06-D3(BJ)": 5.48}, "dipole_e_Å": -0.32, "other_bonds_since_the_reactants": "In110–Cl118 formed"}, {"state": "intermediate 2", "is": "a minimum", "energy_eV": -1.53, "lengths_Å": {"H115–Cl118": 2.6, "Si117–O111": 1.62, "H113–O104": 3.8, "O104–H115": 0.97, "Si117–Cl118": 3.68, "O111–H113": 1.0}, "stiff_vibrations_per_cm": [3075, 3710], "bonded_neighbours_Å": {"O104": "H115 0.97, Si81 1.66, In110 2.30", "O111": "H113 1.00, Si117 1.62, In110 2.48", "H113": "O111 1.00", "H115": "O104 0.97", "Si117": "O111 1.62, Cl121 2.00, Cl119 2.04, Cl120 2.04", "Cl118": "In110 2.37"}, "bader_charges_e": {"O104": -1.46, "O111": -1.49, "H113": 0.71, "H115": 0.69, "Si117": 2.99, "Cl118": -0.6}, "gap_eV": {"r²SCAN+rVV10": 4.98, "HSE06-D3(BJ)": 6.07}, "dipole_e_Å": -0.09, "other_bonds_since_the_reactants": "In110–Cl118 formed, and In110–O111 parted"}, {"state": "intermediate 3", "is": "a minimum", "energy_eV": -1.13, "lengths_Å": {"H115–Cl118": 2.35, "Si117–O111": 1.61, "H113–O104": 1.88, "O104–H115": 0.97, "Si117–Cl118": 3.84, "O111–H113": 0.98}, "other_bonds_since_the_reactants": "In110–Cl118 and In110–Cl120 formed, and O104–In110 and In110–O111 parted"}, {"state": "saddle 3", "is": "a saddle", "energy_eV": -0.35, "lengths_Å": {"H115–Cl118": 1.45, "Si117–O111": 1.59, "H113–O104": 0.99, "O104–H115": 1.33, "Si117–Cl118": 3.88, "O111–H113": 1.71}, "angles_deg": {"O104–H115–Cl118": 157, "Si117–Cl118–H115": 83, "Cl118–Si117–O111": 53, "H113–O111–Si117": 149, "H115–O104–H113": 100, "O111–H113–O104": 145}, "imaginary_wavenumber_per_cm": 206, "stiff_vibrations_per_cm": [1399, 3204], "bonded_neighbours_Å": {"O104": "H113 0.99, Si81 1.67", "O111": "Si117 1.59, In110 2.15", "H113": "O104 0.99", "H115": "Cl118 1.45", "Si117": "O111 1.59, Cl121 2.02, Cl119 2.02, Cl120 2.11", "Cl118": "H115 1.45, In110 2.65"}, "bader_charges_e": {"O104": -1.46, "O111": -1.47, "H113": 0.71, "H115": 0.52, "Si117": 2.97, "Cl118": -0.49}, "gap_eV": {"r²SCAN+rVV10": 4.83, "HSE06-D3(BJ)": 6.0}, "dipole_e_Å": 0.09, "other_bonds_since_the_reactants": "In110–Cl118 and In110–Cl120 formed, and O104–In110 parted"}, {"state": "the path's end", "is": "a minimum", "energy_eV": -1.03, "lengths_Å": {"H115–Cl118": 1.31, "Si117–O111": 1.59, "H113–O104": 0.99, "O104–H115": 3.16, "Si117–Cl118": 5.98, "O111–H113": 3.72}, "stiff_vibrations_per_cm": [2562, 3196], "bonded_neighbours_Å": {"O104": "H113 0.99, Si81 1.67, In110 2.21", "O111": "Si117 1.59, In110 2.05", "H113": "O104 0.99", "H115": "Cl118 1.31", "Si117": "O111 1.59, Cl119 2.02, Cl121 2.02, Cl120 2.08", "Cl118": "H115 1.31"}, "bader_charges_e": {"O104": -1.46, "O111": -1.45, "H113": 0.67, "H115": 0.4, "Si117": 2.98, "Cl118": -0.36}, "gap_eV": {"r²SCAN+rVV10": 5.16, "HSE06-D3(BJ)": 6.34}, "dipole_e_Å": 0.04}, {"state": "the surface after the step", "is": "a minimum", "lengths_Å": {"Si117–O111": 1.59, "H113–O104": 0.97, "O111–H113": 3.95}, "stiff_vibrations_per_cm": [3657], "bonded_neighbours_Å": {"O104": "H113 0.97, Si81 1.68, In110 2.24", "O111": "Si117 1.59, In110 2.05", "H113": "O104 0.97", "Si117": "O111 1.59, Cl119 2.02, Cl121 2.02, Cl120 2.08"}, "bader_charges_e": {"O104": -1.47, "O111": -1.45, "H113": 0.71, "Si117": 2.98}, "gap_eV": {"r²SCAN+rVV10": 5.14, "HSE06-D3(BJ)": 6.32}, "band_edges_from_the_vacuum_eV": {"r²SCAN+rVV10": {"highest_filled": -7.95, "lowest_empty": -2.81}, "HSE06-D3(BJ)": {"highest_filled": -8.82, "lowest_empty": -2.5}}, "dipole_e_Å": 0.08}, {"state": "the leaving gas", "is": "a molecule of HCl", "lengths_Å": {"H115–Cl118": 1.28}, "stiff_vibrations_per_cm": [2970], "bonded_neighbours_Å": {"H115": "Cl118 1.28", "Cl118": "H115 1.28"}, "bader_charges_e": {"H115": 0.29, "Cl118": -0.29}, "homo_lumo_gap_eV": {"r²SCAN+rVV10": 7.8, "HSE06-D3(BJ)": 8.31}}]}, "structures": {"about": "Positions in Å of the reacting groups and the atoms that hold them, with the vacuum along +z. The slab is periodic in its plane, so two bonded atoms may be printed a cell apart. The minima and saddles are r²SCAN+rVV10's.", "the path's start": "Si81 5.10 12.26 12.67; O104 4.84 11.57 14.18; In110 2.79 11.33 15.07; O111 2.35 13.11 15.87; H113 3.06 13.50 16.39; H115 5.41 10.82 14.43; Si117 6.19 14.80 16.43; Cl118 7.98 14.58 15.54; Cl119 5.66 13.03 17.31; Cl120 6.30 16.22 17.85; Cl121 4.75 15.28 15.09", "saddle 1": "Si81 5.08 12.22 12.65; O104 4.83 11.42 14.11; In110 2.85 11.18 15.10; O111 2.44 13.02 15.92; H113 1.71 12.98 16.54; H115 5.32 10.58 14.20; Si117 4.30 13.92 17.14; Cl118 4.64 11.87 17.34; Cl119 2.75 14.66 18.24; Cl120 5.92 14.62 18.20; Cl121 4.63 14.71 15.30", "saddle 2": "Si81 5.06 12.21 12.66; O104 4.81 11.32 14.07; In110 2.90 10.93 15.15; O111 2.28 12.81 16.04; H113 1.35 12.92 16.32; H115 5.29 10.46 14.06; Si117 3.46 13.59 17.18; Cl118 4.27 11.51 17.28; Cl119 1.83 14.45 18.15; Cl120 4.84 14.13 18.67; Cl121 4.31 14.62 15.59", "saddle 3": "Si81 5.15 12.35 12.75; O104 4.86 11.85 14.32; In110 2.62 10.30 15.33; O111 2.92 12.33 15.96; H113 4.24 12.39 14.87; H115 5.23 10.94 15.21; Si117 2.35 12.55 17.43; Cl118 5.06 10.00 16.31; Cl119 0.92 13.96 17.56; Cl120 1.44 10.69 17.84; Cl121 3.75 12.88 18.84", "the path's end": "Si81 5.07 12.31 12.72; O104 4.76 11.69 14.24; In110 2.77 11.20 15.06; O111 2.48 12.98 16.04; H113 5.48 11.22 14.73; H115 6.33 9.06 15.02; Si117 1.72 12.92 17.44; Cl118 6.70 10.03 15.83; Cl119 0.08 14.10 17.50; Cl120 1.10 10.95 17.67; Cl121 2.92 13.38 19.00"}, "notes_on_the_results": {"doubts": ["By intermediate 3, In110–O111 parted too. The equation doesn't show that, and the energies include it.", "Another proposed path, which might be lower, came to nothing in DFT. The path has a hump, at which no saddle was found.", "The barrier counts from a well 1.02 eV below the whole adsorbed gas, in which a ligand has passed to the surface (In110–Cl118 formed). It isn't that of a direct exchange.", "The prepared hydroxide is metastable. "]}, "run_times": ["search for the lowest product with the learned potential PET-MAD and D3(BJ), 4 runs (121 to 125 atoms): 471 to 687 s each on 16 vCPUs (AMD EPYC, Intel Xeon).", "first guesses at the step's saddles with the learned potential PET-MAD and D3(BJ), 4 runs (121 to 125 atoms): 348 to 639 s each on 16 vCPUs (AMD EPYC, Intel Xeon).", "relaxations with a learned potential, and not DFT, 5 runs (116 to 121 atoms): 27 to 50 s each on one shared H100.", "checks of the proposed structures with the learned potential PET-MAD and D3(BJ), 5 runs (121 to 125 atoms): 42 to 220 s each on 8 vCPUs (AMD EPYC, Intel Xeon).", "search for the step's paths with the learned potential PET-MAD and D3(BJ) (121 atoms): 9,888 s on 16 vCPUs (Intel Xeon).", "searches for saddles and their ends with a learned potential, and not DFT, 3 runs (121 atoms): 36 to 518 s each on one shared H100.", "relaxations with the learned potential PET-MAD and D3(BJ), 2 runs (119 atoms): 102 to 224 s each on 16 vCPUs (AMD EPYC, Intel Xeon).", "single points of a molecule or a capped cluster in HSE06-D3(BJ), ωB97M-V, r²SCAN+rVV10, in a triple-zeta basis, in PySCF, 3 runs (2 to 13 atoms): 11 to 120 s each on 8 vCPUs (AMD EPYC, Intel Xeon).", "single points of a molecule or a capped cluster in HSE06-D3(BJ), ωB97M-V, r²SCAN+rVV10, in a triple-zeta basis, in PySCF, 7 runs (16 to 18 atoms): 128 to 290 s each on 16 vCPUs (AMD EPYC, Intel Xeon)."]}